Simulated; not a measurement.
{"formula": "Cd2P3I", "space_group": "C2/c", "property": "large polarons", "method": {"name": "r²SCAN, by Fröhlich's model and Feynman's solution of it, from the band masses, the Born charges and the vibrations at Γ", "program": "dft", "known_error": "In our tests on six simple semiconductors and halides, the electrons' coupling lay within 20% of the value that follows from measurements in five (listed by Devreese, arXiv:cond-mat/0004497) and was half of it in CuCl (whose measured phonon we took from memory), and holes, edges of d or f bands and compounds of Pb, Bi or Po weren't tested."}, "notes": ["Spin–orbit coupling is left out. Where an edge is made of the levels of I, other than s levels, it can change that carrier's mass severalfold, and the other values change with the mass.", "Masses are in electron masses, at the polar phonons' energy from each band edge, and α is the Fröhlich coupling. The model leaves out short-range forces, which can trap a carrier whatever its α.", "Here k is in the reciprocal vectors of the cell that is given.", "The remaining notes are on the crystal's structure and ground state.", "A measured crystal that otherwise matches it is reported with a distortion to a lower symmetry, which the calculated one lacks.", "The gap in r²SCAN is typically 20 to 30% too narrow, by our tests."], "caution": "Some of these results are doubtful; see the notes after them.", "structure": {"cell": {"a": 8.319, "b": 9.355, "c": 7.582, "beta": 99.58}, "sites": [["Cd", "8f", 0.2485, 0.1424, 0.2205], ["P", "4e", 0, 0.305, 0.25], ["P", "8f", 0.1106, 0.4545, 0.4612], ["I", "4e", 0, 0.8788, 0.25]], "relaxed_in": "r²SCAN", "starting_structure": "a calculated one from the Materials Project"}, "values": {"electron_frohlich_coupling": 0.841, "electron_polaron_binding_meV": 12, "electron_polaron_mass_m_e": 0.34, "hole_frohlich_coupling": 1.17, "hole_polaron_binding_meV": 17, "hole_polaron_mass_m_e": 0.7, "mean_longitudinal_polar_phonon_meV": 14}, "ground_state": {"method": "r²SCAN", "program": "dft", "energy_above_hull_meV_per_atom": 4, "magnetic_order": "none"}, "notes_on_the_results": {"notes": ["ε∞ is 9.21 and ε₀ is 16.6, and 1/ε∞ − 1/ε₀, as a mean over directions, is 0.0482. The longitudinal polar modes that screen most lie between 6 and 28 meV. One mean stands for them only roughly.", "Electrons, at a point near k = (0, 0.5, 0): the conductivity mass is 0.29, and α uses ⟨√m⟩² = 0.29. Summed over the polar modes, α is 0.84, and with a mean phonon of 14 meV the length √(ħ/2mω) is 30.5 Å. The polaron is bound by 11.9 meV, and its mass is 0.34.", "Holes, at a point near k = (0.74, 0, −0.22): the conductivity mass is 0.55, and α uses ⟨√m⟩² = 0.58. Summed over the polar modes, α is 1.17, and with a mean phonon of 14 meV the length √(ħ/2mω) is 21.5 Å. The polaron is bound by 16.8 meV, and its mass is 0.70.", "With so narrow a calculated gap, ε∞ and a light band's mass can be far off, and the polarons' values with them."]}, "run_times": {"this_property": ["r²SCAN DFPT Γ-point phonons, permittivity and Born charges with their ground state (12 atoms, 60 k-points, further k-points of its own for the field's response): 70 s on 16 vCPUs (AMD EPYC).", "r²SCAN single point with band energies, 2 runs (12 atoms, 32 k-points): 12 s (bands at 196 k-points) and 18 s (bands at 197 k-points) on 16 vCPUs (AMD EPYC).", "r²SCAN single point with band energies, 2 runs (12 atoms, 32 k-points): 7 s (bands at 1 k-point) and 10 s (bands at 15 k-points) on 4 vCPUs (AMD EPYC).", "Together these used 28 vCPU-minutes."]}}